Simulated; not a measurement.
{"formula": "Sr3Fe2O4Cl2", "space_group": "I4/mmm", "property": "magnetic ground state among collinear orders", "method": {"name": "r²SCAN+U (U = 2.5 eV on Fe)", "program": "dft", "known_error": "On oxides and halides with a U in our tests, it told rightly whether a magnet has a net moment or is an antiferromagnet in 158 of 184, missed measured ordered moments by 0.3 μB on average, and gave an order to 10 of 11 that really have none. Its competing phases and elements may have used one too. Put on one zero, their energies agreed within 0.13 meV per atom in nine of ten, but about one magnetic run in fifty ended in another state."}, "notes": ["The moments are spins alone, and a site's is that within a sphere whose radius is about 0.4 of its atom's shortest bond.", "In our tests on oxides, the gap in r²SCAN with a U missed measured ones by 0.5 eV on average, and was about as often too wide as too narrow."], "caution": "Some of these results are doubtful; see the notes after them.", "values": {"magnetic_order": "antiferromagnetic", "kind_of_order_is_decided_in_this_method": true, "net_moment_μB_per_formula_unit": 0.0, "site_moments_μB": {"Fe": [3.4, -3.4]}, "list_of_orders": [{"order": "the ground state's order (spins opposed in all of the Fe–Fe pairs at 3.36 Å, all at 4.04 Å and half at 8.45 Å)", "energy_meV_per_magnetic_atom": -126}, {"order": "spins opposed in none of the Fe–Fe pairs at 3.36 Å, all at 4.04 Å and half at 8.45 Å", "energy_meV_per_magnetic_atom": -95}, {"order": "spins opposed in all of the Fe–Fe pairs at 3.36 Å, half at 4.04 Å and half at 8.45 Å", "energy_meV_per_magnetic_atom": -80}, {"order": "spins opposed in none of the Fe–Fe pairs at 3.36 Å, half at 4.04 Å and half at 8.45 Å", "energy_meV_per_magnetic_atom": -55}, {"order": "parallel spins", "energy_meV_per_magnetic_atom": 0}]}, "structure": {"cell": {"a": 4.023, "c": 22.652}, "sites": [["Sr", "2a", 0, 0, 0], ["Sr", "4e", 0, 0, 0.1516], ["Fe", "4e", 0, 0, 0.4265], ["O", "8g", 0, 0.5, 0.0774], ["Cl", "4e", 0, 0, 0.2955]], "relaxed_in": "r²SCAN+U (U = 2.5 eV on Fe)", "starting_structure": "a calculated one from the Materials Project"}, "ground_state": {"method": "r²SCAN+U", "program": "dft", "energy_above_hull_meV_per_atom": 41}, "notes_on_the_results": {"notes": ["By their coarse meshes of k-points, the list's energies can be several meV off.", "The lowest calculated mixture of competing phases rests on the fitted energy of Fe, with which that metal's compounds are usually off by 0.1 eV for each of its atoms, and seldom by over 0.3. Alloys and other metal-rich compounds of Fe are left out in r²SCAN+U, and one of them might lower the mixture.", "Spins are opposed in all of the Fe–Fe pairs at 3.33 Å and in all at 4.02 Å. The pairs that O bridges at over 140° are Fe–O–Fe at 4.02 Å (175°), all opposed.", "This is the lowest state found from nine collinear starts. The list's distances and energies, per Fe, are from rougher runs with fewer k-points, on the structure relaxed from parallel spins. With the two compared states relaxed and with the full k-points, this state lies 130 meV per Fe below parallel spins. The list leaves out further states, from −19.6 up.", "The electrons with a U may settle in several states, and this is the lowest that a search found in this cell."]}}